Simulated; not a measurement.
{"formula": "Pd6SnSbTe", "space_group": "I4mm", "property": "optical response and colour of a metal", "method": {"name": "r²SCAN", "program": "dft", "known_error": "In our tests on 21 metals, its reflectance near 633 nm missed the measured one by 4 percentage points in the median, but by 19 to 28 in copper, TiN and AuAl₂, and in an earlier test by 38 in VN."}, "notes": ["The spectrum is that of independent particles, without local fields or spin–orbit coupling. The free electrons' damping isn't calculated, but taken as 0.1 eV. The transitions between bands are smeared by 0.1 eV, and their lifetimes, which would smooth peaks and dips, are left out.", "A reflectance is a flat surface's at normal incidence, and the colour is that of its mirror reflection in daylight. They and ε are means over polarisations. The film is free-standing and has that mean ε, and the sunlight is AM1.5G. The sphere is far smaller than the wavelength, and a value for a range is a mean over photon energy.", "The lowest plasmon is taken as the first energy at which ε₁ rises through zero with an ε₂ under 2, or under 5 if that zero is sharp. The strongest peak of energy loss can lie far higher. Over 8 eV ε₁ often grazes zero, so the plasmon can be many eV wide, and another zero could have counted. Its energy hasn't been tested against measurement."], "values": {"unscreened_plasma_energy_of_free_electrons_eV": 3.59, "least_unscreened_plasma_energy_over_polarisations_eV": 2.1, "polarisation_of_plasmon_and_onset": "across c", "lowest_plasmon_eV": 14.25, "interband_onset_eV": null, "reflectance_percent": {"450 nm": 60, "550 nm": 64, "633 nm": 67, "650 nm": 67}, "permittivity_at_633_nm": {"ε1": -11, "ε2": 20}, "interband_ε2": {"0.5 eV": 67, "0.75 eV": 48, "1 eV": 50, "1.25 eV": 42, "1.5 eV": 38, "2 eV": 19, "3 eV": 7.6, "5 eV": 5.6}, "plasmonic_quality_−ε1/ε2_at_633_nm": 0.57, "colour_CIELAB": {"L*": 84, "a*": 1, "b*": 4, "C*": 4}, "sunlight_absorbed_by_an_opaque_piece_percent": 35, "daylight_through_a_10_nm_film_percent": 25, "width_of_hyperbolic_range_eV": 0.0, "absorption_of_a_small_sphere_in_water_um2_per_um3": {"400 to 700 nm": 21, "700 to 1350 nm": 3.6}, "mean_interband_ε2_from_800_to_2500_nm": 46}, "structure": {"cell": {"a": 4.026, "c": 20.844}, "sites": [["Pd", "2a", 0, 0, 0], ["Pd", "2a", 0, 0, 0.3001], ["Pd", "4b", 0, 0.5, 0.0955], ["Pd", "4b", 0, 0.5, 0.4051], ["Sn", "2a", 0, 0, 0.499], ["Sb", "2a", 0, 0, 0.1765], ["Te", "2a", 0, 0, 0.8154]], "relaxed_in": "r²SCAN", "starting_structure": "a calculated one, made by putting other elements into a structure from the Materials Project or the Crystallography Open Database and relaxing it with the learned potential PET-OMat"}, "ground_state": {"method": "r²SCAN", "program": "dft", "energy_above_hull_meV_per_atom": 32, "magnetic_order": "none"}, "notes_on_the_results": {"notes": ["The free electrons' plasma energy is 3.59 eV (4.1 across c and 2.1 along c). The plasmon is given for light polarised across c, where the crystal conducts best. That polarisation's ε₁ first rises through zero at 0.86 eV, but with an ε₂ of 42 that is too damped to count as a plasmon. The lowest zero that is sharp, or has little loss, is the plasmon at 14.25 eV.", "For light polarised across c, the ε₂ of the transitions between bands is already over 1 at 0.3 eV, the lowest energy that is looked at, so no onset is given. A clear window, in which it stays under 1 just above the plasmon, is looked for only where the plasmon lies under 5 eV.", "At 633 nm, by axis, ε is −14 + 19i across c and −5.2 + 21i along c. Depending on the polarisation, it reflects 70% across c and 59% along c, a contrast of 11 points.", "The absorption of a small sphere of it in water has no strong, clear peak between 0.5 and 5 eV, but rises to 66 μm² per μm³ by 5 eV. The sphere's plasmon needs ε₁ near −3.5 and a small ε₂.", "From 6.31 eV to 7.53 eV, ε₁ is negative for one polarisation and positive for another, and that is the widest of several such stretches. But to count as hyperbolic it has to be larger in size than ε₂ in both, and no such range is 0.05 eV wide. Within that stretch it comes nearest at 6.59 eV, where ε is 0.61 + 3.9i across c and −0.70 + 4.4i along c."]}, "run_times": {"this_property": ["r²SCAN single point with independent-particle optics (9 atoms, 512 k-points, 159 bands, k·p interpolation between the k-points): 5.5 min on 4 vCPUs (Intel Xeon)."]}}